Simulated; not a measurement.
{"formula": "SrPS4", "space_group": "P-1", "property": "Seebeck coefficient against doping and temperature", "of": {"carriers": "holes"}, "method": {"name": "Boltzmann equation at a constant relaxation time, on HSE06's bands with spin–orbit coupling, as our own script fitted them to its levels and r²SCAN's", "program": "The DFT code and BoltzTraP2 26.3.1", "known_error": "In our only tests with gaps over 1 eV in r²SCAN, on three oxides and TiCoSb, whose gaps reach 2.2 eV, it fell short of all 14 measured coefficients, typically by a third."}, "notes": ["BoltzTraP2 interpolated the bands from 441 k-points that symmetry leaves distinct, and misses further points near the edges by about 1 meV.", "Each mass is that of one parabolic band with as many holes and the same conductivity or Seebeck coefficient.", "The values without an axis are for grains of all orientations side by side. In so low a symmetry the axes are the conductivity's principal ones, which are found anew at each doping and temperature.", "While one sign of carrier conducts, the coefficient depends on how the relaxation time changes with energy, and not on its length. The second set of values has scattering in proportion to the density of states, which in doped crystals missed measurements by more, nearly always falling short, and sometimes had the wrong sign.", "The highest power factor is sought among the dopings of 10¹⁷ to 10²¹ per cm³ that give the coefficient the carriers' own sign, and leave the Fermi level within 0.5 eV of the gap.", "Doping only moves the Fermi level in the static crystal's bands, which is crude at 10²¹ per cm³. Phonon drag and polarons are left out, and whether the crystal can be so doped or so heated isn't calculated.", "The remaining notes are on the crystal's structure and ground state.", "The gap in r²SCAN+rVV10 is typically 20 to 30% too narrow, by our tests."], "values": {"net_doping_per_cm3": [1e+18, 1e+19, 1e+20, 1e+21], "seebeck_coefficient_microvolt_per_K": {"300 K": [485, 291, 125, 34], "600 K": [594, 397, 212, 73], "900 K": [660, 463, 271, 111]}, "seebeck_coefficient_with_scattering_by_density_of_states_microvolt_per_K": {"300 K": [423, 229, 63, 2], "600 K": [515, 318, 131, 7], "900 K": [576, 379, 186, 31]}, "seebeck_coefficient_by_axis_microvolt_per_K": {"best conducting": {"300 K": [487, 292, 128, 36], "600 K": [598, 401, 216, 70], "900 K": [660, 462, 269, 98]}, "second": {"300 K": [485, 291, 131, 34], "600 K": [599, 402, 216, 70], "900 K": [664, 466, 274, 122]}, "third": {"300 K": [480, 284, 105, 23], "600 K": [569, 372, 185, 100], "900 K": [658, 460, 273, 153]}}, "conductivity_over_relaxation_time_1e18_per_ohm_m_s": {"300 K": [0.032, 0.32, 2.9, 16], "600 K": [0.025, 0.25, 2.3, 14], "900 K": [0.019, 0.19, 1.8, 12]}, "conductivity_over_relaxation_time_by_axis_1e18_per_ohm_m_s": {"best conducting": {"300 K": [0.06, 0.59, 5.4, 33], "600 K": [0.048, 0.48, 4.4, 29], "900 K": [0.037, 0.36, 3.5, 24]}, "second": {"300 K": [0.02, 0.2, 1.8, 11], "600 K": [0.016, 0.16, 1.5, 9.7], "900 K": [0.013, 0.12, 1.2, 8.4]}, "third": {"300 K": [0.017, 0.17, 1.4, 4.0], "600 K": [0.012, 0.11, 0.99, 4.4], "900 K": [0.0081, 0.08, 0.74, 4.9]}}, "fermi_level_below_the_valence_band_top_eV": {"300 K": [-0.08, -0.02, 0.07, 0.24], "600 K": [-0.23, -0.11, 0.02, 0.22], "900 K": [-0.41, -0.23, -0.04, 0.19]}, "conductivity_mass_in_electron_masses": {"300 K": [0.87, 0.88, 0.98, 1.7], "600 K": [1.1, 1.1, 1.2, 2.0], "900 K": [1.5, 1.5, 1.6, 2.3]}, "seebeck_mass_in_electron_masses": {"300 K": [0.94, 0.94, 1.0, 1.1], "600 K": [1.1, 1.1, 1.1, 1.3], "900 K": [1.2, 1.2, 1.2, 1.4]}, "highest_power_factor_over_relaxation_time_1e10_W_per_m_K2_s": {"300 K": 4.5, "600 K": 12, "900 K": 17}, "doping_at_that_power_factor_per_cm3": {"300 K": 1e+20, "600 K": 2e+20, "900 K": 4e+20}, "seebeck_coefficient_at_that_power_factor_microvolt_per_K": {"300 K": 117, "600 K": 151, "900 K": 165}, "gap_of_these_bands_eV": 3.07}, "structure": {"cell": {"a": 6.188, "b": 6.975, "c": 7.587, "alpha": 81.8, "beta": 86.6, "gamma": 66.59}, "sites": [["Sr", "2i", 0.1704, 0.236, 0.2793], ["P", "2i", 0.2091, 0.2168, 0.7544], ["S", "2i", 0.0828, 0.6813, 0.0974], ["S", "2i", 0.2561, 0.9545, 0.6453], ["S", "2i", 0.2805, 0.4379, 0.5899], ["S", "2i", 0.4898, 0.8658, 0.078]], "relaxed_in": "r²SCAN+rVV10", "starting_structure": "a calculated one from the Alexandria database"}, "ground_state": {"method": "r²SCAN+rVV10", "program": "dft", "energy_above_hull_meV_per_atom": 61, "magnetic_order": "none"}, "notes_on_the_results": {"notes": ["The bands are r²SCAN's, corrected by a fit to HSE06's own levels at 50 k-points. Near the edges the fit misses a point that is left out of it by about 4 meV, on average.", "The bands have a gap of 3.07 eV, against a gap of 2.35 eV in r²SCAN with spin–orbit coupling.", "Within 0.3 eV of their top, the valence bands have maxima at the zone-boundary point k = (0, 0.5, 0) (one valley). Here k is in the reciprocal axes of the conventional cell. Valleys with a barrier of under 15 meV between them count as one."]}, "run_times": {"this_property": ["r²SCAN single point (12 atoms, 48 k-points): 13 s on 4 vCPUs (AMD EPYC).", "r²SCAN single point (12 atoms, 140 k-points): 9 s on 16 vCPUs (AMD EPYC).", "r²SCAN single point with band energies (12 atoms, 48 k-points, bands at 102 k-points): 10 s on 16 vCPUs (AMD EPYC).", "r²SCAN single point with band energies (12 atoms, 48 k-points, bands at 14 k-points): 16 s on 4 vCPUs (AMD EPYC).", "r²SCAN+SOC single point with band energies, 7 runs (12 atoms, 48 k-points): from 13 s (bands at 10 k-points) to 56 s (bands at 48 k-points) on 16 vCPUs, summing to 3.9 min.", "Gaussian-process model of a hybrid's correction to the bands, 3 runs: 2 to 3 s each on 4 vCPUs (AMD EPYC), summing to 7 s.", "HSE06+SOC single point with band energies, 2 runs (12 atoms, 18 k-points, light settings): 2.7 min (bands at 22 k-points) and 3.4 min (bands at 18 k-points) on 16 vCPUs (Intel Xeon).", "BoltzTraP2, band interpolation and Boltzmann transport (12 atoms, 10 bands, 441 irreducible k-points): 9 s on 4 vCPUs (AMD EPYC).", "BoltzTraP2, band interpolation and search for valleys (12 atoms, 10 bands, 441 irreducible k-points): 5 s on 4 vCPUs (AMD EPYC).", "Together these used 2.8 vCPU-hours."]}}